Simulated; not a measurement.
{"material": "amorphous SiO₂/largely crystalline HfO₂ with an oxide layer of 50% Sm and 50% Ti", "family": "dipole layers between amorphous silica and largely crystalline hafnia", "design": {"dopant": "Ti", "codopant": "Sm", "share": 50}, "added_cations_1e14_per_cm2": {"Sm": 3.63, "Ti": 3.63}, "method": "Learned potentials made this structure. NEP89 quenched the two films, and PET-MAD relaxed them, and then, with every mass set to 25 u, melted the middle of the stack at 5000 K, held it at 3200 K for 4.5 ps, cooled it to 1400 K in 9 ps and then to 100 K, and relaxed it. r²SCAN in our DFT code at 500 eV (PAW, Γ point, dipole correction) then relaxed it for up to 12 steps, towards 0.12 eV/Å. Atoms tagged 0 stayed where the potentials put them, and those tagged 2 moved as one body. The undoped stacks' and crystalline oxides' values were calculated beforehand in our DFT code, with the same PAW files. A threshold shift is the vacuum step of a blank, which is the same stack with a layer of HfO₂, less this stack's. The learned potential is poor for open 4f shells, so it melted Y in place of Sm, and only the DFT relaxation tells the two apart. There Sm is trivalent, with its 4f electrons held in the core, so their levels are left out of the gap.", "check_against_measurements": "This method missed its check: for six elements, differences between mean shifts were 0.32 V off, where 0.25 was allowed and predicting no change gives 0.44. That supports a large change's direction, and not its size. The other quantities are unchecked. No measured shift was compared for Sm. Measured with Ti alone, in other stacks: about +0.25 V for 1 nm of its oxide (Maeng et al., Applied Physics Letters 96, 082905, 2010).", "limits": "There is no silicon channel, gate metal or fixed charge, and the layer was put at the interface by hand. The potentials have no explicit long-range electrostatics. PET-MAD's energies favour large dipoles more than r²SCAN's do, so it probably exaggerates differences between layers. The slab's free faces can set its gap. The melt's height is fixed by an assumed volume for each oxide, which the added thickness mostly repeats.", "note": "This is one small glass. Its step scatters from glass to glass by 0.6 to 1.2 V, depending on the layer, so only the mean of many is a prediction. A state's shares are as our DFT code divides it among the atoms, and another division would give other shares.", "caution": "Some of these results are doubtful; see the notes after them.", "zero_of_the_shifts": "The blank only adds HfO₂ to HfO₂, which should shift nothing, yet its vacuum step lies 0.26 ± 0.05 V from that of the stack with no layer, for an unknown cause. So the zero of these shifts is unsure by about that much, and those from the blank were mostly more negative than the measured ones. This layer's mean shift is negative from the blank and positive from the stack with no layer, so the calculation doesn't show which way it moves a threshold.", "threshold_shift_of_all_cells_V": {"mean": -0.202, "standard_error": 0.065, "cells": 126, "mean_from_the_stack_with_no_layer": 0.062}, "r2SCAN": {"vacuum_step_hafnia_less_silica_eV": -1.694, "slab_gap_eV": 3.787, "highest_filled_state_shares": {"O": 0.96, "Si": 0.0, "Hf": 0.04, "Sm": 0.0, "Ti": 0.0}, "lowest_empty_state_shares": {"O": 0.2, "Si": 0.01, "Hf": 0.04, "Sm": 0.01, "Ti": 0.74}, "threshold_shift_V": 0.28, "largest_force_left_eV_per_angstrom": 0.479, "dopants": {"Sm": {"effective_coordination_number": 5.31, "oxygen_bond_angstrom": 2.324, "share_of_its_oxygens_on_Si": 0.41, "share_of_its_oxygens_on_Hf": 0.68}, "Ti": {"effective_coordination_number": 3.91, "oxygen_bond_angstrom": 1.815, "share_of_its_oxygens_on_Si": 0.6, "share_of_its_oxygens_on_Hf": 0.2}}, "Si_O_Si_bridges": 40, "oxygens_on_one_Si": 16, "O_O_bonds": 0}, "structure_from_the_learned_potentials": {"cell_angstrom": [10.5, 10.5, 29.0], "elements": "O O O O O Si Si O Si Si Si O Si Si O O O Si O Si Si O O Si Si Si O O O O O Si O O O O O O O O Si O O O Si O O O O O O O O Si O O O Si Si O Si Si Si O Si O Si O O O O O Hf O O O Hf O Hf O O O O O O O Hf O O O Hf Hf O O O O Hf O O O O O O Hf Hf O Hf O Hf O O Hf O O Hf Hf O O Hf O Hf O Hf O Hf O Hf O O Hf O Hf O O Hf O O O O O O O Hf Hf O O O O Sm Ti O O O O O Sm Ti O Sm Ti O O O O Ti Sm", "tags": "1010110000001111001011010011000100110011101000010101110010110100101101102112222212121122122122212121111111122221112221122112111222121212212112111111111111111111111111", "positions_angstrom": [[9.375, 7.354, 10.338], [6.463, 9.793, 5.16], [5.842, 2.591, 16.083], [7.145, 3.904, 5.541], [4.879, 0.926, 10.768], [9.343, 0.76, 8.926], [5.062, 9.721, 5.998], [4.737, 3.018, 6.084], [2.286, 0.317, 6.078], [1.471, 7.931, 7.347], [6.609, 5.971, 8.433], [3.157, 4.156, 7.814], [10.032, 2.344, 15.083], [8.511, 6.002, 10.724], [1.128, 8.039, 8.932], [8.6, 1.881, 15.835], [5.326, 6.929, 8.059], [5.747, 4.28, 6.276], [9.001, 9.075, 14.191], [3.699, 2.698, 7.274], [0.023, 8.463, 10.059], [6.614, 9.943, 12.214], [3.79, 0.089, 5.442], [1.692, 0.855, 13.663], [8.681, 3.822, 6.109], [6.807, 9.943, 8.427], [9.872, 9.918, 9.676], [3.039, 4.83, 13.219], [4.597, 8.189, 5.888], [6.177, 4.528, 7.827], [0.676, 4.201, 8.453], [3.684, 1.428, 9.746], [8.748, 3.639, 7.729], [8.982, 10.395, 5.221], [8.41, 5.81, 12.321], [7.031, 6.027, 9.996], [1.889, 9.407, 6.79], [8.011, 6.479, 7.713], [9.784, 2.156, 9.639], [7.709, 0.723, 8.892], [2.16, 3.98, 9.117], [4.516, 2.015, 8.493], [7.89, 5.669, 15.332], [9.978, 0.842, 7.437], [9.97, 1.032, 5.821], [5.452, 10.163, 7.537], [8.366, 7.775, 5.398], [2.488, 4.99, 10.347], [2.732, 6.909, 7.095], [0.994, 8.681, 11.355], [0.962, 0.732, 5.214], [5.352, 5.547, 14.095], [6.702, 0.45, 14.837], [4.022, 6.217, 13.389], [9.45, 2.54, 5.462], [2.49, 1.681, 6.951], [4.479, 3.495, 11.65], [7.912, 9.303, 5.739], [3.551, 4.785, 11.568], [6.24, 9.262, 9.774], [9.066, 6.73, 6.453], [7.023, 1.44, 16.062], [4.341, 6.862, 6.749], [4.889, 5.607, 5.844], [5.483, 9.92, 11.068], [9.337, 5.275, 5.771], [9.73, 3.661, 9.008], [4.166, 9.066, 11.532], [0.046, 7.358, 6.783], [9.773, 3.787, 14.416], [9.264, 4.686, 10.141], [7.828, 9.237, 7.373], [9.56, 9.443, 22.3], [9.27, 4.201, 18.114], [4.092, 2.392, 20.17], [0.172, 0.693, 22.02], [6.891, 7.693, 23.391], [5.74, 2.443, 23.83], [4.3, 2.441, 22.31], [2.932, 9.435, 23.773], [6.316, 7.618, 17.641], [0.488, 5.944, 23.836], [1.67, 9.834, 14.346], [5.74, 5.946, 23.83], [2.817, 1.54, 14.652], [9.17, 2.457, 20.194], [6.892, 4.194, 23.396], [2.93, 5.938, 23.784], [4.133, 9.677, 20.005], [0.173, 4.191, 22.023], [9.557, 2.443, 22.303], [5.17, 5.91, 18.505], [2.895, 0.692, 21.825], [5.42, 4.191, 22.014], [2.931, 2.434, 23.789], [3.91, 4.11, 18.199], [9.558, 5.943, 22.299], [1.523, 9.383, 20.038], [0.488, 2.44, 23.84], [1.297, 7.797, 18.056], [9.256, 0.533, 18.293], [6.267, 8.25, 14.557], [0.163, 1.406, 13.87], [2.29, 0.384, 16.34], [2.436, 7.537, 19.747], [6.732, 2.379, 19.622], [0.057, 9.434, 18.556], [5.422, 7.689, 22.005], [4.303, 5.939, 22.31], [2.898, 7.679, 21.824], [8.179, 2.447, 23.768], [7.874, 7.738, 19.662], [6.706, 9.475, 19.54], [1.503, 5.665, 19.354], [1.64, 7.688, 23.409], [1.638, 4.188, 23.416], [8.148, 4.193, 21.811], [3.91, 7.696, 18.421], [2.728, 4.117, 19.801], [8.148, 0.697, 21.811], [6.889, 0.694, 23.393], [9.237, 6.015, 20.061], [2.749, 0.746, 19.739], [8.179, 9.444, 23.761], [7.881, 0.693, 19.688], [9.126, 7.928, 18.093], [5.088, 9.436, 18.208], [2.895, 4.181, 21.832], [0.489, 9.441, 23.837], [4.305, 9.44, 22.302], [2.157, 0.72, 12.145], [1.64, 0.689, 23.411], [9.244, 9.392, 20.225], [0.176, 7.694, 22.015], [7.941, 4.255, 19.632], [5.74, 9.443, 23.823], [8.18, 5.947, 23.763], [3.638, 9.433, 16.521], [8.15, 7.691, 21.808], [6.71, 6.09, 19.872], [7.07, 3.451, 13.543], [5.418, 0.693, 22.008], [5.325, 2.594, 18.184], [6.252, 6.663, 15.655], [0.606, 7.206, 15.539], [2.449, 2.525, 9.828], [1.441, 0.549, 18.187], [3.956, 5.899, 20.211], [4.963, 3.299, 13.804], [2.507, 9.706, 11.164], [4.262, 6.268, 11.763], [2.808, 0.027, 9.588], [4.547, 6.036, 16.528], [6.635, 0.726, 17.541], [3.403, 7.401, 14.203], [10.416, 2.344, 18.303], [8.275, 4.684, 13.817], [1.546, 2.542, 19.736], [2.83, 7.42, 16.247], [0.15, 8.8, 14.927], [3.945, 0.949, 17.964], [0.676, 2.258, 16.235], [6.464, 4.356, 18.126], [0.412, 9.775, 16.445], [7.25, 9.538, 13.859], [10.267, 6.124, 17.935]]}, "structure_after_r2SCAN": {"cell_angstrom": [10.5, 10.5, 29.0], "elements": "O O O O O Si Si O Si Si Si O Si Si O O O Si O Si Si O O Si Si Si O O O O O Si O O O O O O O O Si O O O Si O O O O O O O O Si O O O Si Si O Si Si Si O Si O Si O O O O O Hf O O O Hf O Hf O O O O O O O Hf O O O Hf Hf O O O O Hf O O O O O O Hf Hf O Hf O Hf O O Hf O O Hf Hf O O Hf O Hf O Hf O Hf O Hf O O Hf O Hf O O Hf O O O O O O O Hf Hf O O O O Sm Ti O O O O O Sm Ti O Sm Ti O O O O Ti Sm", "tags": "1010110000001111001011010011000100110011101000010101110010110100101101102112222212121122122122212121111111122221112221122112111222121212212112111111111111111111111111", "positions_angstrom": [[9.389, 7.401, 10.24], [6.463, 9.793, 5.16], [5.7, 3.24, 16.149], [7.145, 3.904, 5.541], [4.827, 1.058, 10.817], [9.324, 0.797, 8.914], [5.062, 9.721, 5.998], [4.737, 3.018, 6.084], [2.286, 0.317, 6.078], [1.471, 7.931, 7.347], [6.609, 5.971, 8.433], [3.157, 4.156, 7.814], [9.792, 2.732, 15.014], [8.521, 6.082, 10.677], [1.148, 8.084, 8.928], [8.338, 2.266, 15.74], [5.326, 6.929, 8.059], [5.747, 4.28, 6.276], [8.586, 9.803, 14.348], [3.699, 2.698, 7.274], [0.03, 8.522, 10.024], [6.52, 10.106, 12.239], [3.79, 0.089, 5.442], [1.52, 1.186, 13.642], [8.681, 3.822, 6.109], [6.807, 9.943, 8.427], [9.852, 9.959, 9.657], [3.049, 5.074, 13.102], [4.597, 8.189, 5.888], [6.177, 4.528, 7.827], [0.676, 4.201, 8.453], [3.656, 1.524, 9.763], [8.748, 3.639, 7.729], [8.982, 10.395, 5.221], [8.409, 6.07, 12.281], [7.025, 6.061, 9.991], [1.889, 9.407, 6.79], [8.011, 6.479, 7.713], [9.763, 2.185, 9.645], [7.692, 0.746, 8.865], [2.164, 4.064, 9.11], [4.516, 2.015, 8.493], [7.816, 6.297, 15.389], [9.978, 0.842, 7.437], [9.97, 1.032, 5.821], [5.452, 10.163, 7.537], [8.366, 7.775, 5.398], [2.5, 5.171, 10.253], [2.732, 6.909, 7.095], [0.954, 8.788, 11.346], [0.962, 0.732, 5.214], [5.216, 6.056, 14.157], [6.209, 1.269, 14.56], [3.891, 6.546, 13.309], [9.45, 2.54, 5.462], [2.49, 1.681, 6.951], [4.534, 3.784, 11.52], [7.912, 9.303, 5.739], [3.588, 5.059, 11.46], [6.194, 9.35, 9.809], [9.066, 6.73, 6.453], [6.71, 1.95, 15.978], [4.341, 6.862, 6.749], [4.889, 5.607, 5.844], [5.413, 10.036, 11.069], [9.337, 5.275, 5.771], [9.722, 3.69, 9.015], [4.093, 9.239, 11.59], [0.046, 7.358, 6.783], [9.607, 4.205, 14.401], [9.255, 4.728, 10.15], [7.828, 9.237, 7.373], [9.12, 10.192, 22.305], [8.819, 4.96, 18.079], [3.698, 3.168, 20.171], [-0.267, 1.443, 22.026], [6.452, 8.442, 23.396], [5.3, 3.192, 23.836], [3.861, 3.19, 22.316], [2.492, 10.184, 23.778], [6.045, 8.27, 17.776], [0.048, 6.693, 23.842], [1.484, 10.194, 14.363], [5.301, 6.696, 23.836], [2.599, 2.02, 14.546], [8.72, 3.213, 20.2], [6.452, 4.943, 23.402], [2.491, 6.687, 23.79], [3.844, 10.619, 19.814], [-0.266, 4.941, 22.029], [9.117, 3.193, 22.308], [4.76, 6.686, 18.573], [2.455, 1.441, 21.831], [4.98, 4.94, 22.02], [2.492, 3.183, 23.794], [3.539, 4.947, 18.222], [9.119, 6.693, 22.304], [1.16, 10.041, 20.05], [0.048, 3.19, 23.845], [0.941, 8.53, 17.993], [8.852, 1.225, 18.309], [5.913, 8.866, 14.871], [-0.034, 1.73, 13.867], [2.048, 1.262, 16.456], [1.994, 8.2, 19.689], [6.346, 3.004, 19.385], [-0.294, 10.131, 18.566], [4.982, 8.439, 22.01], [3.863, 6.689, 22.315], [2.458, 8.428, 21.83], [7.739, 3.196, 23.774], [7.52, 8.402, 19.665], [6.382, 10.169, 19.607], [1.077, 6.338, 19.22], [1.2, 8.438, 23.415], [1.199, 4.938, 23.421], [7.708, 4.942, 21.817], [3.547, 8.436, 18.459], [2.307, 4.866, 19.807], [7.708, 1.447, 21.816], [6.449, 1.443, 23.399], [8.797, 6.722, 20.108], [2.398, 1.53, 19.73], [7.739, 10.193, 23.766], [7.514, 1.384, 19.732], [8.76, 8.645, 18.072], [4.903, 10.048, 18.14], [2.456, 4.93, 21.837], [0.049, 10.19, 23.843], [3.865, 10.189, 22.308], [1.999, 0.938, 12.14], [1.201, 1.438, 23.417], [8.883, 10.099, 20.231], [-0.264, 8.443, 22.021], [7.559, 5.027, 19.62], [5.3, 10.192, 23.829], [7.74, 6.696, 23.768], [3.422, 10.28, 16.595], [7.71, 8.44, 21.814], [6.271, 6.791, 19.963], [6.97, 3.952, 13.63], [4.978, 1.442, 22.014], [4.916, 3.453, 18.075], [6.028, 7.115, 15.712], [0.202, 7.878, 15.499], [2.474, 2.653, 9.884], [1.053, 1.229, 18.251], [3.493, 6.645, 20.241], [4.85, 3.464, 13.712], [2.419, 9.874, 11.239], [4.25, 6.546, 11.693], [2.751, 0.14, 9.643], [4.238, 6.822, 16.532], [6.227, 1.029, 17.27], [3.059, 7.7, 13.977], [10.016, 3.091, 18.266], [8.146, 5.192, 13.886], [1.139, 3.286, 19.764], [2.557, 8.274, 16.047], [-0.202, 9.519, 14.967], [3.318, 2.138, 17.731], [0.442, 2.774, 16.166], [6.09, 5.188, 18.061], [0.11, 10.479, 16.438], [6.855, 10.106, 13.989], [9.877, 6.864, 17.506]]}, "notes_on_the_results": {"known_limit": "Where our DFT code holds a lanthanide's 4f shell in the core, it uses pslibrary's PAW files with an added f projector. That projector was set by agreement with VASP, so a repeat in VASP isn't wholly independent. "}, "run_times": ["melt and quench of 2 cells with the learned potential PET-MAD, 64 runs (166 atoms): 2,433 to 7,972 s each on 4 vCPUs (AMD EPYC, Intel Xeon).", "r²SCAN relaxation in our DFT code, 128 runs (166 atoms): 126 to 1,040 s each on 16 vCPUs (AMD EPYC, Intel Xeon).", "HSE06 single point in our DFT code, 4 runs (166 atoms): 474 to 921 s each on 16 vCPUs (AMD EPYC)."]}